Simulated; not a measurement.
{"formula": "BaIrH5", "space_group": "Pna2_1", "property": "refractive index and optical absorption", "method": {"name": "r²SCAN by independent particles, moved to HSE06's gap, without excitons, local fields, phonons or spin–orbit coupling", "program": "dft", "known_error": "In our tests on 54 crystals with direct gaps over 1.2 eV, it missed the refractive index measured below the gap by 3% on average, while Abbe numbers were about a quarter too high, and absorption near the edge was often only half the measured."}, "notes": ["If p, d or f levels of Ir form a band edge, spin–orbit coupling mixes them, which can brighten a weak or forbidden transition, though not one that parity forbids.", "If this gap lies between the filled and the empty d levels of Ir, excitations within that shell can absorb light far below it.", "The onsets share the error of HSE06's gap. In our tests on nine compounds of Pd, Pt or Ir without moments, none an oxide, fluoride or chloride, HSE06 missed the measured gap by 0.3 eV on average, either way.", "The remaining notes are on the crystal's structure and ground state.", "The gap in r²SCAN is typically 20 to 30% too narrow, by our tests.", "With spin–orbit coupling a gap in r²SCAN is usually too narrow, so it needn't be nearer the real one than the gap without."], "caution": "Some of these results are doubtful; see the notes after them.", "values": {"refractive_index_at_long_wavelengths": 2.22, "electronic_permittivity": 4.91, "refractive_index_at_589_nm": 2.31, "refractive_index_at_589_nm_by_polarisation": {"along a": 2.3, "along b": 2.27, "along c": 2.35}, "birefringence_at_long_wavelengths": 0.069, "birefringence_at_589_nm": 0.086, "abbe_number": 18, "onset_of_direct_absorption_at_1_per_μm_eV": 3.93, "onset_above_band_gap_eV": 0.28, "onset_of_direct_absorption_at_10_per_μm_eV": 4.0, "direct_absorption_at_589_nm_per_μm": 0, "efficiency_of_an_ideal_solar_cell_0.5_μm_thick_by_direct_absorption_percent": 0.1}, "structure": {"cell": {"a": 9.578, "b": 6.847, "c": 4.934}, "sites": [["Ba", "4a", 0.1869, 0.1466, 0], ["Ir", "4a", 0.0433, 0.6474, 0.0088], ["H", "4a", 0.0208, 0.5554, 0.3375], ["H", "4a", 0.0783, 0.7885, 0.7541], ["H", "4a", 0.089, 0.8206, 0.2156], ["H", "4a", 0.1167, 0.2664, 0.5058], ["H", "4a", 0.2051, 0.551, 0.0027]], "relaxed_in": "r²SCAN", "starting_structure": "a guess, made by putting other elements into another crystal's structure, and relaxing or resizing it with learned potentials"}, "ground_state": {"method": "r²SCAN", "program": "dft", "energy_above_hull_meV_per_atom": 0, "magnetic_order": "none"}, "notes_on_the_results": {"notes": ["Every transition is moved up by 0.88 eV, which makes the least direct gap 3.79 eV, as in HSE06. The band gap in HSE06 is 3.65 eV, and without phonons nothing is absorbed between the two.", "The transition across r²SCAN's least direct gap, at Γ, is weak: its Kane energy 2|p|²/m is 0.16 eV, as a mean over polarisations (0.00 along a, 0.48 along b and 0.00 along c). The first transition at that point whose mean Kane energy is 1 eV or more lies 0.31 eV higher.", "The polarisations' onsets lie close together: their spread, from where one reaches 1 per μm to where all do, is 0.02 eV.", "Up to 11 eV, the mean ε₂, smoothed by 0.1 eV, has peaks of 4.2 at 4.6 eV, 6.3 at 6.8 eV and 5.0 at 8.7 eV.", "Spin–orbit coupling, which is left out, narrows the least direct gap by 0.21 eV, and may move the onsets by as much."]}, "run_times": {"this_property": ["HSE06 single point with band energies (28 atoms, 32 k-points, bands at 5 k-points): 75 s on 16 vCPUs (Intel Xeon).", "r²SCAN single point with independent-particle optics (28 atoms, 48 k-points, 24-point k-mesh for the optics, 179 bands, k·p interpolation between the k-points): 2.0 min on 4 vCPUs (Intel Xeon).", "r²SCAN single point with independent-particle optics (28 atoms, 48 k-points, 1 k-point for the optics, 82 empty bands): 44 s on 4 vCPUs (Intel Xeon).", "Together these used 31 vCPU-minutes."]}}